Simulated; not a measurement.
{"series": "Core levels after adsorption of the compounds MMe3 on bare RuAl(110)", "what_changes": "the central atom M", "about": "These values are gathered from the members' own records, and the series may have further members that aren't given here. A pair of members is compared in the methods that have both. The methods disagree on it if two put it in opposite orders, each by more than any stated margin, and it's otherwise too close to tell if one is within that margin. Signs are counted likewise. A percentage is null where the mean size is within the margin. Agreement between methods doesn't show that they're right.", "quantities": [{"quantity": "shift of the named atom's line from the free molecule's, in eV", "methods_and_checks": ["Plane-wave PAW DFT in VASP 6.6.1, as the difference of total energies with and without a core hole, corrected on a surface for the hole's periodic images. Each functional takes the same structure, which r²SCAN+rVV10 in our DFT code relaxed, mostly from a learned potential's proposal. Each element's binding energies are tied to one measured line, so the functionals' agreement on their size shows little, and it's their changes between members that test them. The runs have a frozen core, and on our test molecules r²SCAN's 2p shifts of Al, Si, P and S were on average 6 to 7% larger than all-electron PySCF's, by up to 0.6 eV, and some metals' were off by as large a share or more. A small shift whose initial- and final-state parts nearly cancel can be off by a larger one. A member with unlike atoms of an element gives the sort that its note names. Unless the quantity names an element, that atom can be of another element from one member to the next, as the one that binds comes first. Outside metals each face has its own zero, its vacuum level, so a change of binding energy between faces includes that of their potentials, and spectra wouldn't show it as it stands. Members can differ in their site and coverage, and their own records have the known errors."], "members": [{"member": "BMe3", "note": "1s of B in BMe3, bonded to 3 C, and to 2 Ru of the surface; counted from free BMe3's B bonded to 3 C; its sort is unchecked against measurements", "r²SCAN": -2.66, "RPBE": -2.71, "PBEsol": -2.52}, {"member": "AlMe3", "note": "2p3/2 of Al in AlMe3, bonded to 3 C, and to 2 Ru and Al of the surface; counted from free AlMe3's Al bonded to 3 C; its sort is unchecked against measurements", "r²SCAN": -1.85, "RPBE": -1.91, "PBEsol": -1.8}, {"member": "GaMe3", "note": "2p3/2 of Ga in GaMe3, bonded to 3 C, and to 2 Ru and Al of the surface; counted from free GaMe3's Ga bonded to 3 C; its sort is unchecked against measurements", "r²SCAN": -2.24, "RPBE": -2.27, "PBEsol": -2.13}, {"member": "InMe3", "note": "3d5/2 of In in InMe3, bonded to 3 C, and to Al and 2 Ru of the surface; counted from free InMe3's In bonded to 3 C; its sort is unchecked against measurements", "r²SCAN": -2.15, "RPBE": -2.18, "PBEsol": -2.06}], "agreement": {"margin": 0.1, "all methods": {"on_each_member's_sign": {"agree": 4, "disagree": 0}, "on_each_pair's_order": {"agree": 5, "disagree": 0, "too_close_to_tell": 1}}, "RPBE against r²SCAN": {"on_each_member's_sign": {"agree": 4, "disagree": 0}, "on_each_pair's_order": {"agree": 5, "disagree": 0, "too_close_to_tell": 1}, "mean_difference": -0.0425, "mean_absolute_difference_as_percent_of_the_mean_size": 1.9, "mean_absolute_difference_in_changes_between_members_as_percent_of_their_mean_size": 4.4}, "PBEsol against r²SCAN": {"on_each_member's_sign": {"agree": 4, "disagree": 0}, "on_each_pair's_order": {"agree": 5, "disagree": 0, "too_close_to_tell": 1}, "mean_difference": 0.0975, "mean_absolute_difference_as_percent_of_the_mean_size": 4.4, "mean_absolute_difference_in_changes_between_members_as_percent_of_their_mean_size": 11.5}}}, {"quantity": "C 1s binding energy from the Fermi level, in eV", "methods_and_checks": ["Plane-wave PAW DFT in VASP 6.6.1, as the difference of total energies with and without a core hole, corrected on a surface for the hole's periodic images. Each functional takes the same structure, which r²SCAN+rVV10 in our DFT code relaxed, mostly from a learned potential's proposal. Each element's binding energies are tied to one measured line, so the functionals' agreement on their size shows little, and it's their changes between members that test them. The runs have a frozen core, and on our test molecules r²SCAN's 2p shifts of Al, Si, P and S were on average 6 to 7% larger than all-electron PySCF's, by up to 0.6 eV, and some metals' were off by as large a share or more. A small shift whose initial- and final-state parts nearly cancel can be off by a larger one. A member with unlike atoms of an element gives the sort that its note names. Unless the quantity names an element, that atom can be of another element from one member to the next, as the one that binds comes first. Outside metals each face has its own zero, its vacuum level, so a change of binding energy between faces includes that of their potentials, and spectra wouldn't show it as it stands. Members can differ in their site and coverage, and their own records have the known errors."], "members": [{"member": "BMe3", "note": "1s of C in BMe3, bonded to 3 H and B, and to Ru of the surface; its sort is unchecked against measurements", "r²SCAN": 283.64, "RPBE": 283.7, "PBEsol": 283.73}, {"member": "AlMe3", "note": "1s of C in AlMe3, bonded to 3 H and Al, and to Ru of the surface; its sort is unchecked against measurements", "r²SCAN": 283.76, "RPBE": 283.84, "PBEsol": 283.89}, {"member": "GaMe3", "note": "1s of C in GaMe3, bonded to 3 H and Ga, and to Ru of the surface; its sort is unchecked against measurements", "r²SCAN": 283.31, "RPBE": 283.39, "PBEsol": 283.45}, {"member": "InMe3", "note": "1s of C in InMe3, bonded to 3 H and In, and to Ru of the surface; its sort is unchecked against measurements", "r²SCAN": 283.3, "RPBE": 283.39, "PBEsol": 283.47}], "agreement": {"margin": 0.1, "all methods": {"on_each_member's_sign": {"agree": 4, "disagree": 0}, "on_each_pair's_order": {"agree": 5, "disagree": 0, "too_close_to_tell": 1}}, "RPBE against r²SCAN": {"on_each_member's_sign": {"agree": 4, "disagree": 0}, "on_each_pair's_order": {"agree": 5, "disagree": 0, "too_close_to_tell": 1}, "mean_difference": 0.0775, "mean_absolute_difference_as_percent_of_the_mean_size": 0.0, "mean_absolute_difference_in_changes_between_members_as_percent_of_their_mean_size": 5.3}, "PBEsol against r²SCAN": {"on_each_member's_sign": {"agree": 4, "disagree": 0}, "on_each_pair's_order": {"agree": 5, "disagree": 0, "too_close_to_tell": 1}, "mean_difference": 0.133, "mean_absolute_difference_as_percent_of_the_mean_size": 0.0, "mean_absolute_difference_in_changes_between_members_as_percent_of_their_mean_size": 14.6}}}, {"quantity": "shift from the substrate's own line, of a surface atom that the species has changed, in eV", "methods_and_checks": ["Plane-wave PAW DFT in VASP 6.6.1, as the difference of total energies with and without a core hole, corrected on a surface for the hole's periodic images. Each functional takes the same structure, which r²SCAN+rVV10 in our DFT code relaxed, mostly from a learned potential's proposal. Each element's binding energies are tied to one measured line, so the functionals' agreement on their size shows little, and it's their changes between members that test them. The runs have a frozen core, and on our test molecules r²SCAN's 2p shifts of Al, Si, P and S were on average 6 to 7% larger than all-electron PySCF's, by up to 0.6 eV, and some metals' were off by as large a share or more. A small shift whose initial- and final-state parts nearly cancel can be off by a larger one. A member with unlike atoms of an element gives the sort that its note names. Unless the quantity names an element, that atom can be of another element from one member to the next, as the one that binds comes first. Outside metals each face has its own zero, its vacuum level, so a change of binding energy between faces includes that of their potentials, and spectra wouldn't show it as it stands. Members can differ in their site and coverage, and their own records have the known errors."], "members": [{"member": "BMe3", "note": "3d5/2 of surface Ru bonded to H, 6 Al and 4 Ru, and to C and B of the species; its sort is unchecked against measurements", "r²SCAN": 0.19, "RPBE": 0.18, "PBEsol": 0.19}, {"member": "AlMe3", "note": "3d5/2 of surface Ru bonded to 6 Al and 4 Ru, and to C and Al of the species; its sort is unchecked against measurements", "r²SCAN": 0.25, "RPBE": 0.22, "PBEsol": 0.22}, {"member": "GaMe3", "note": "3d5/2 of surface Ru bonded to 6 Al and 4 Ru, and to C and Ga of the species; its sort is unchecked against measurements", "r²SCAN": 0.13, "RPBE": 0.11, "PBEsol": 0.13}, {"member": "InMe3", "note": "3d5/2 of surface Ru bonded to H, 6 Al and 4 Ru, and to C and In of the species; its sort is unchecked against measurements", "r²SCAN": 0.26, "RPBE": 0.23, "PBEsol": 0.25}], "agreement": {"margin": 0.1, "all methods": {"on_each_member's_sign": {"agree": 4, "disagree": 0}, "on_each_pair's_order": {"agree": 1, "disagree": 0, "too_close_to_tell": 5}}, "RPBE against r²SCAN": {"on_each_member's_sign": {"agree": 4, "disagree": 0}, "on_each_pair's_order": {"agree": 2, "disagree": 0, "too_close_to_tell": 4}, "mean_difference": -0.0225, "mean_absolute_difference_as_percent_of_the_mean_size": 10.8, "mean_absolute_difference_in_changes_between_members_as_percent_of_their_mean_size": null}, "PBEsol against r²SCAN": {"on_each_member's_sign": {"agree": 4, "disagree": 0}, "on_each_pair's_order": {"agree": 1, "disagree": 0, "too_close_to_tell": 5}, "mean_difference": -0.01, "mean_absolute_difference_as_percent_of_the_mean_size": 4.8, "mean_absolute_difference_in_changes_between_members_as_percent_of_their_mean_size": null}}}]}